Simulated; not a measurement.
{"formula": "C22H24O16Pr2", "space_group": "P-1", "property": "Bader charges", "method": {"name": "r²SCAN+rVV10, with Bader's analysis of the density", "program": "our DFT code", "known_error": "In our tests on ten compounds of lanthanides with 4f in the core, our DFT code's charge on the lanthanide was 0.03 to 0.08 e higher than VASP's, and no other element's differed by more."}, "notes": ["Sites are numbered by element in the order of the structure's list, and are given only where an element's atoms differ by 0.05 e or more.", "A Bader charge is not an oxidation state: in a salt it's usually smaller, and in an alloy it also counts how the atoms share the space.", "Our own script averages the atoms' charges, and gives any maximum of the density on a bond between two like atoms of a non-metal or metalloid to those atoms.", "The remaining notes are on the crystal's structure and ground state.", "Pr is calculated as trivalent, with its 4f electrons held in the core, so their moment and levels are left out. Its PAW file is pslibrary's, regenerated with an added f projector that was set by agreement with VASP.", "Pr's filled 4f level can really lie above the anions' bands, and narrow the gap greatly.", "The gap in r²SCAN+rVV10 is usually too narrow, unless a real 4f level lies inside it."], "caution": "The crystal's structure or ground state is in some doubt; see the notes after the results.", "structure": {"cell": {"a": 6.961, "b": 9.905, "c": 10.715, "alpha": 97.22, "beta": 110.5, "gamma": 105.23}, "sites": [["Pr", "2i", 0.2544, 0.4106, 0.0721], ["H", "2i", 0.0371, 0.6658, 0.6965], ["H", "2i", 0.1075, 0.8637, 0.01], ["H", "2i", 0.0336, 0.8644, 0.2906], ["H", "2i", 0.107, 0.3975, 0.5696], ["H", "2i", 0.1452, 0.5868, 0.4386], ["H", "2i", 0.2224, 0.7709, 0.1054], ["H", "2i", 0.1866, 0.831, 0.5276], ["H", "2i", 0.2919, 0.658, 0.6991], ["H", "2i", 0.2438, 0.1193, 0.9252], ["H", "2i", 0.431, 0.2384, 0.9079], ["H", "2i", 0.3621, 0.3194, 0.4451], ["H", "2i", 0.4138, 0.0417, 0.7229], ["C", "2i", 0.0145, 0.4721, 0.5649], ["C", "2i", 0.1053, 0.1249, 0.2148], ["C", "2i", 0.1345, 0.5956, 0.6961], ["C", "2i", 0.1365, 0.9563, 0.3768], ["C", "2i", 0.1737, 0.5367, 0.8221], ["C", "2i", 0.1878, 0.0941, 0.3532], ["C", "2i", 0.2224, 0.9381, 0.5094], ["C", "2i", 0.3205, 0.2123, 0.463], ["C", "2i", 0.3511, 0.0565, 0.6195], ["C", "2i", 0.3982, 0.1948, 0.5963], ["C", "2i", 0.4736, 0.6738, 0.2909], ["O", "2i", 0.075, 0.9523, 0.8774], ["O", "2i", 0.0363, 0.5157, 0.8764], ["O", "2i", 0.0884, 0.7939, 0.0667], ["O", "2i", 0.2264, 0.2376, 0.2016], ["O", "2i", 0.3505, 0.2176, 0.966], ["O", "2i", 0.3425, 0.5016, 0.8727], ["O", "2i", 0.4042, 0.6854, 0.1658], ["O", "2i", 0.4363, 0.5519, 0.3169]], "relaxed_in": "r²SCAN+rVV10", "starting_structure": "a measured one from the Crystallography Open Database"}, "values": {"mean_charges_e": {"Pr": 2.36, "H": 0.25, "C": 0.45, "O": -1.29}, "charges_of_unlike_sites_e": {"H1": 0.04, "H2": 0.64, "H3": 0.08, "H4": 0.02, "H5": 0.02, "H6": 0.64, "H7": 0.05, "H8": 0.05, "H9": 0.66, "H10": 0.64, "H11": 0.12, "H12": 0.07, "C1": 0.03, "C2": 1.73, "C3": 0.01, "C4": -0.03, "C5": 1.66, "C6": -0.02, "C7": -0.01, "C8": -0.04, "C9": -0.03, "C10": -0.03, "C11": 1.66, "O1": -1.27, "O2": -1.31, "O3": -1.29, "O4": -1.3, "O5": -1.3, "O6": -1.31, "O7": -1.3, "O8": -1.26}, "mean_basin_volumes_Å3": {"Pr": 16.4, "H": 5.2, "C": 9.0, "O": 16.3}}, "ground_state": {"method": "r²SCAN+rVV10", "program": "our DFT code", "energy_above_hull_meV_per_atom": 113, "magnetic_order_without_4f_moments": "none"}, "notes_on_the_results": {"notes": ["The basins leave out 5% of the cell, where the density is under 0.001 electrons per bohr³.", "The remaining notes are on the crystal's structure and ground state.", "The crystal's relaxation moved far from the starting structure."]}, "run_times": {"this_property": ["Our DFT code, r²SCAN+rVV10 single point with Bader charges (64 atoms, 72 k-points): 73 s on 16 vCPUs (AMD EPYC)."]}}